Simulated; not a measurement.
{"formula": "Pb2Mg(BO3)2", "space_group": "C2/m", "property": "electric field gradients and quadrupole couplings", "method": {"name": "r²SCAN", "program": "dft", "known_error": "In our tests on 74 crystals, 83 quadrupole couplings of various elements lay typically 10% from the measured ones, and within 25% four times in five, though small ones can be far off."}, "notes": ["The gradients are for atoms at rest. Vzz is the tensor's principal value of largest size. A coupling is the size of eQVzz/h, for the isotope's tabulated quadrupole moment Q (Stone, IAEA, INDC(NDS)-0833, 2021). A site's number counts its element's sites in the structure's order.", "Spin–orbit coupling is left out, which can move the gradients at and beside Pb. In our tests it moved some heavy elements' by next to nothing, and Bi's in Bi₂Se₃ by over half.", "We haven't compared a gradient at Pb with measurement, so the known error doesn't cover it.", "The remaining notes are on the crystal's structure and ground state.", "The gap in r²SCAN is typically 20 to 30% too narrow, by our tests.", "With spin–orbit coupling a gap in r²SCAN is usually too narrow, so it needn't be nearer the real one than the gap without."], "caution": "Some of these results are doubtful; see the notes after them.", "values": {"sites": {"Pb": {"Vzz_1e21_V_per_m2": 14.2, "asymmetry": 0.75}, "Mg": {"Vzz_1e21_V_per_m2": 1.43, "asymmetry": 0.19, "isotope": "25Mg", "quadrupole_coupling_size_MHz": 6.89, "highest_NQR_line_MHz": 2.05}, "B": {"Vzz_1e21_V_per_m2": 2.7, "asymmetry": 0.02, "Vzz_axis": "at 89° to its shortest bond (to O)", "isotope": "11B", "quadrupole_coupling_size_MHz": 2.65, "highest_NQR_line_MHz": 1.32}, "O1": {"Vzz_1e21_V_per_m2": -6.1, "asymmetry": 0.41, "isotope": "17O", "quadrupole_coupling_size_MHz": 3.78, "highest_NQR_line_MHz": 1.1}, "O2": {"Vzz_1e21_V_per_m2": -4.39, "asymmetry": 0.94, "isotope": "17O", "quadrupole_coupling_size_MHz": 2.72, "highest_NQR_line_MHz": 0.727}}}, "structure": {"cell": {"a": 9.12, "b": 5.193, "c": 6.141, "beta": 116.42}, "sites": [["Pb", "4i", 0.2076, 0, 0.6861], ["Mg", "2a", 0, 0, 0], ["B", "4i", 0.4299, 0, 0.2227], ["O", "4i", 0.2635, 0, 0.1513], ["O", "8j", 0.013, 0.2702, 0.254]], "relaxed_in": "r²SCAN", "starting_structure": "a calculated one, made by putting other elements into a structure from the Materials Project or the Crystallography Open Database and relaxing it with the learned potential PET-OMat"}, "ground_state": {"method": "r²SCAN", "program": "dft", "energy_above_hull_meV_per_atom": 30, "magnetic_order": "none"}, "notes_on_the_results": {"notes": ["By Löwdin's projections, B's p orbital along the axis of Vzz holds 0.56 electrons, and the two across it 0.65 each on average. These counts move charge from anions to cations, so they compare only between sites with like neighbours, and to about 0.03 electron. In our tests an imbalance of under 0.2 electron followed the gradient poorly.", "Where the asymmetry is near 1, Vzz's sign and axis say little."]}, "run_times": {"this_property": ["r²SCAN single point with electric field gradients (11 atoms, 288 k-points): 12 s on 4 vCPUs (Intel Xeon).", "r²SCAN single point (11 atoms, 288 k-points): 16 s on 4 vCPUs (Intel Xeon).", "Together these used 1.9 vCPU-minutes."]}}